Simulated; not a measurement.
{"formula": "Cu15Nb2V3S20", "space_group": "P-42m", "property": "effective masses", "method": {"name": "r²SCAN without spin–orbit coupling or phonons, as the bare bands' conductivity masses, averaged over each edge's carriers at 300 K", "program": "The DFT code and BoltzTraP2 26.3.1"}, "notes": ["A carrier's mass is the harmonic mean over directions.", "The distance to the next band is the least at one k-point, among the states within 0.1 eV of the edge.", "A density-of-states mass gives the effective density of states at 300 K, and can lie under the conductivity mass where a band isn't parabolic.", "Values are capped at 50 mₑ. A heavier mass is only rough, and the interpolation's noise can make it far too light.", "The calculated cell is nearly 5 copies of a smaller one. That folds the bands, so the next band can be the same one, brought from another wavevector.", "The remaining notes are on the crystal's structure and ground state.", "r²SCAN puts Cu's and Ag's filled d levels too high, so such a compound's gap is typically 0.6 to 1.1 eV too narrow, and can close."], "caution": "Some of these results are doubtful; see the notes after them.", "values": {"electron_mass_mₑ": 3.1, "electron_masses_by_direction_mₑ": {"in the ab plane": 2.1, "along c": "over 50"}, "electron_density_of_states_mass_mₑ": 2.6, "effective_density_of_conduction_states_at_300_K_per_cm3": 1e+20, "distance_to_the_next_conduction_band_eV": 0.03, "hole_mass_mₑ": 1.1, "hole_masses_by_direction_mₑ": {"in the ab plane": 0.78, "along c": 5.4}, "hole_density_of_states_mass_mₑ": 1.4, "effective_density_of_valence_states_at_300_K_per_cm3": 4.3e+19, "distance_to_the_next_valence_band_eV": 0.01}, "structure": {"cell": {"a": 5.422, "c": 27.085}, "sites": [["Cu", "1a", 0, 0, 0], ["Cu", "2f", 0.5, 0, 0.5], ["Cu", "2g", 0, 0, 0.2034], ["Cu", "2g", 0, 0, 0.4011], ["Cu", "4m", 0, 0.5, 0.1015], ["Cu", "4m", 0, 0.5, 0.302], ["Nb", "2g", 0, 0, 0.1016], ["V", "1c", 0, 0, 0.5], ["V", "2g", 0, 0, 0.3021], ["S", "4n", 0.2351, 0.2351, 0.2553], ["S", "4n", 0.2353, 0.2353, 0.4533], ["S", "4n", 0.2353, 0.2353, 0.6512], ["S", "4n", 0.245, 0.245, 0.0519], ["S", "4n", 0.2454, 0.2454, 0.8489]], "relaxed_in": "r²SCAN", "starting_structure": "a calculated one from the Materials Project"}, "ground_state": {"method": "r²SCAN", "program": "dft", "energy_above_hull_meV_per_atom": 1, "magnetic_order": "none"}, "notes_on_the_results": {"notes": ["Electrons: 2.07 mₑ in the ab plane and 610 along c, with a harmonic mean of 3.10. Their density-of-states mass, with all bands and valleys, is 2.58 mₑ. At the edge's own wavevector, the next band lies 0.06 eV higher. Among the states within 0.1 eV of the edge, that vertical distance falls to about 0.03 eV.", "The gap of these bands, 1.21 eV, is well under HSE06's with spin–orbit coupling, 2.04, so their edges may be other states than the real ones, or have other shapes."], "on_the_method": {"known_error": "We have no test on bands as narrow as its electrons', whose masses depend strongly on the functional, and whose real carriers often hop as small polarons."}}, "run_times": {"this_property": ["r²SCAN single point with band energies, 6 runs (40 atoms, 25 k-points): from 14 s (bands at 16 k-points) to 3.3 min (bands at 320 k-points) on 16 vCPUs, summing to 11 min.", "r²SCAN single point with band energies (40 atoms, 25 k-points, bands at 1 k-point): 42 s on 4 vCPUs (Intel Xeon).", "BoltzTraP2, band interpolation and Boltzmann transport (40 atoms, 18 bands, 180 irreducible k-points): 6 s on 4 vCPUs (AMD EPYC).", "Together these used 3.1 vCPU-hours."]}}